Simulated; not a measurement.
{"formula": "RbPb2CeCl8", "space_group": "P2/m", "property": "electric field gradients and quadrupole couplings", "method": {"name": "r²SCAN+U (U = 1 eV on Ce)", "program": "dft", "known_error": "In our tests on 74 crystals, none a known magnet or with a U, 83 quadrupole couplings lay typically 10% from the measured ones, but small ones can be far off, and in four salts with nearly degenerate d orbitals Fe's Mössbauer splittings were mostly 1.6 to 3 times too large."}, "notes": ["The gradients are for atoms at rest. Vzz is the tensor's principal value of largest size. A coupling is the size of eQVzz/h, for the isotope's tabulated quadrupole moment Q (Stone, IAEA, INDC(NDS)-0833, 2021). A site's number counts its element's sites in the structure's order.", "Spin–orbit coupling is left out, which can move the gradients at and beside Pb and Ce. In our tests it moved some heavy elements' by next to nothing, and Bi's in Bi₂Se₃ by over half.", "We haven't compared a gradient at Pb with measurement, so the known error doesn't cover it.", "The gradients are those of the magnetic state, whose order, uneven filling of the orbitals or slight distortion can give a site a gradient or an asymmetry that the structure's symmetry forbids. Where it makes a site's atoms differ, the largest is given. An NQR line leaves out the hyperfine field of that order, which would split it.", "The remaining notes are on the crystal's structure and ground state.", "In our tests on UO₂, CeO₂ and CeF₃, the gap in r²SCAN+U was about 1 to 3 eV too narrow (against the measured gaps in Chen and Kaltsoyannis, J. Phys. Chem. C 126, 11426, 2022; Lukens et al., Chemical Science, 2023; and Itoh et al., Journal of Luminescence, 2009).", "With spin–orbit coupling a gap in r²SCAN+U is usually too narrow, so it needn't be nearer the real one than the gap without.", "r²SCAN+U can choose the wrong magnetic order, or give one to a crystal that really has none."], "caution": "Some of these results are doubtful; see the notes after them.", "structure": {"cell": {"a": 6.644, "b": 9.047, "c": 6.817, "beta": 90.7}, "sites": [["Rb", "1a", 0, 0, 0], ["Pb", "2l", 0.5, 0.2462, 0.5], ["Ce", "1b", 0, 0.5, 0], ["Cl", "2m", 0.2698, 0, 0.618], ["Cl", "2n", 0.2467, 0.5, 0.6679], ["Cl", "4o", 0.2467, 0.2819, 0.154]], "relaxed_in": "r²SCAN+U (U = 1 eV on Ce)", "starting_structure": "a calculated one from the Alexandria database"}, "values": {"sites": {"Rb": {"Vzz_1e21_V_per_m2": 1.98, "asymmetry": 0.25, "isotope": "87Rb", "quadrupole_coupling_size_MHz": 6.4, "highest_NQR_line_MHz": 3.23}, "Pb": {"Vzz_1e21_V_per_m2": -9.89, "asymmetry": 0.92}, "Ce": {"Vzz_1e21_V_per_m2": null}, "Cl1": {"Vzz_1e21_V_per_m2": 6.79, "asymmetry": 0.78, "Vzz_axis": "along b", "isotope": "35Cl", "quadrupole_coupling_size_MHz": 13.4, "highest_NQR_line_MHz": 7.36}, "Cl2": {"Vzz_1e21_V_per_m2": -6.16, "asymmetry": 0.36, "Vzz_axis": "at 80° to its shortest bond (to Ce)", "isotope": "35Cl", "quadrupole_coupling_size_MHz": 12.2, "highest_NQR_line_MHz": 6.21}, "Cl3": {"Vzz_1e21_V_per_m2": 6.31, "asymmetry": 0.36, "Vzz_axis": "at 29° to its shortest bond (to Ce)", "isotope": "35Cl", "quadrupole_coupling_size_MHz": 12.5, "highest_NQR_line_MHz": 6.36}}}, "ground_state": {"method": "r²SCAN+U", "program": "dft", "energy_above_hull_meV_per_atom": 65, "magnetic_order": "ferromagnetic", "kind_of_order_is_decided_in_this_method": false}, "notes_on_the_results": {"notes": ["In 10²¹ V/m², Vzz comes out as +3.32 (asymmetry 0.54) at Ce. That isn't given as a value, since the f shell may be partly filled, and this calculation can't be relied on for which of its orbitals are filled.", "By Löwdin's projections, Cl1's p orbital along the axis of Vzz holds 1.75 electrons, and the two across it 1.89 each on average; Cl2's p orbital along the axis of Vzz holds 1.91 electrons, and the two across it 1.79 each on average; Cl3's p orbital along the axis of Vzz holds 1.74 electrons, and the two across it 1.89 each on average. These counts move charge from anions to cations, so they compare only between sites with like neighbours, and to about 0.03 electron. In our tests an imbalance of under 0.2 electron followed the gradient poorly.", "Where the asymmetry is near 1, Vzz's sign and axis say little.", "The remaining notes are on the crystal's structure and ground state.", "The magnetic order is undecided, since the lowest states are too close to rank with confidence.", "The electrons with a U may settle in several states, and this is the lowest that a search found in this cell."]}, "run_times": {"this_property": ["r²SCAN+U single point with electric field gradients (12 atoms, 96 k-points, spin-polarised): 23 s on 16 vCPUs (Intel Xeon).", "r²SCAN+U single point (12 atoms, 96 k-points, spin-polarised): 42 s on 16 vCPUs (Intel Xeon).", "Together these used 17 vCPU-minutes."]}}